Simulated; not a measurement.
{"material": "amorphous SiO₂/largely crystalline HfO₂ with an oxide layer of 75% Mo and 25% Pa", "family": "dipole layers between amorphous silica and largely crystalline hafnia", "design": {"dopant": "Pa", "codopant": "Mo", "share": 75}, "added_cations_1e14_per_cm2": {"Mo": 5.44, "Pa": 1.81}, "method": "Learned potentials made this structure. NEP89 quenched the two films, and PET-MAD relaxed them, and then, with every mass set to 25 u, melted the middle of the stack at 5000 K, held it at 3200 K for 4.5 ps, cooled it to 1400 K in 9 ps and then to 100 K, and relaxed it. r²SCAN at 500 eV (PAW, Γ point, dipole correction) then relaxed it for up to 12 steps, towards 0.12 eV/Å. Atoms tagged 0 stayed where the potentials put them, and those tagged 2 moved as one body. The undoped stacks' and crystalline oxides' values were calculated beforehand in the DFT code, with the same PAW files. A threshold shift is the vacuum step of a blank, which is the same stack with a layer of HfO₂, less this stack's.", "check_against_measurements": "This method missed its check: for six elements, differences between mean shifts were 0.32 V off, where 0.25 was allowed and predicting no change gives 0.44. That supports a large change's direction, and not its size. The other quantities are unchecked. No measured shift was compared for Mo. No measured shift was compared for Pa.", "limits": "There is no silicon channel, gate metal or fixed charge, and the layer was put at the interface by hand. The potentials have no explicit long-range electrostatics. PET-MAD's energies favour large dipoles more than r²SCAN's do, so it probably exaggerates differences between layers. The slab's free faces can set its gap. The melt's height is fixed by an assumed volume for each oxide, which the added thickness mostly repeats.", "note": "This is one small glass. Its step scatters from glass to glass by 0.6 to 1.2 V, depending on the layer, so only the mean of many is a prediction. A state's shares are as the DFT code divides it among the atoms, and another division would give other shares.", "zero_of_the_shifts": "The blank only adds HfO₂ to HfO₂, which should shift nothing, yet its vacuum step lies 0.26 ± 0.05 V from that of the stack with no layer, for an unknown cause. So the zero of these shifts is unsure by about that much, and those from the blank were mostly more negative than the measured ones. This layer's mean shift is negative from the blank and positive from the stack with no layer, so the calculation doesn't show which way it moves a threshold.", "threshold_shift_of_all_cells_V": {"mean": -0.238, "standard_error": 0.08, "cells": 124, "mean_from_the_stack_with_no_layer": 0.026}, "r2SCAN": {"vacuum_step_hafnia_less_silica_eV": -0.733, "slab_gap_eV": 2.53, "highest_filled_state_shares": {"O": 0.95, "Si": 0.0, "Hf": 0.04, "Mo": 0.0, "Pa": 0.0}, "lowest_empty_state_shares": {"O": 0.34, "Si": 0.01, "Hf": 0.02, "Mo": 0.6, "Pa": 0.03}, "threshold_shift_V": -0.041, "largest_force_left_eV_per_angstrom": 0.077, "dopants": {"Mo": {"effective_coordination_number": 4.03, "oxygen_bond_angstrom": 1.8, "share_of_its_oxygens_on_Si": 0.12, "share_of_its_oxygens_on_Hf": 0.62}, "Pa": {"effective_coordination_number": 5.53, "oxygen_bond_angstrom": 2.206, "share_of_its_oxygens_on_Si": 0.2, "share_of_its_oxygens_on_Hf": 0.6}}, "Si_O_Si_bridges": 44, "oxygens_on_one_Si": 8, "O_O_bonds": 0}, "structure_from_the_learned_potentials": {"cell_angstrom": [10.5, 10.5, 31.0], "elements": "O O O O O O Si O O O O Si O Si O O O O O O Si Si O O O Si O O Si Si O O Si O O O Si Si O O O Si O Si O Si O O O O O Si Si Si O O Si Si O Si O Si O Si O O O Si O O O Si O O O Hf O O O Hf Hf Hf O O O Hf Hf O O O O O O O O O O O Hf O O Hf O Hf O Hf O O Hf Hf O O Hf O O Hf Hf Hf O O O O O Hf Hf Hf O O O O O O Hf O O O Hf Hf O O Hf Hf O O O O O O O O Mo O O Mo O O O O O O O Pa O O Mo O Mo Mo O O O O Pa O Mo", "tags": "1000110101101101010001000110101111010011010010111001100011011011001000101211222212112122121222211111122121122121211221122221211112122112111222121111111111111111111111111111111", "positions_angstrom": [[0.224, 5.79, 13.208], [0.661, 9.747, 8.445], [6.392, 0.08, 6.18], [7.056, 6.276, 8.07], [9.805, 9.232, 12.876], [6.712, 3.99, 9.754], [3.548, 4.322, 8.692], [1.818, 0.782, 12.697], [1.014, 5.761, 5.822], [1.736, 9.333, 10.916], [5.809, 8.272, 13.527], [2.032, 4.522, 6.121], [4.191, 7.185, 11.746], [6.743, 9.982, 10.104], [0.21, 8.219, 6.327], [8.621, 2.222, 9.788], [8.786, 9.761, 7.17], [3.689, 5.372, 9.903], [6.623, 9.384, 8.594], [3.448, 2.837, 9.339], [7.683, 5.137, 9.0], [4.914, 8.544, 12.204], [4.848, 4.446, 7.722], [6.923, 8.059, 6.244], [3.56, 4.6, 5.469], [10.159, 6.387, 9.827], [5.175, 4.759, 12.051], [0.083, 6.417, 8.233], [1.525, 10.352, 9.681], [8.781, 2.547, 8.194], [8.178, 9.628, 10.794], [2.628, 5.185, 12.34], [2.267, 9.693, 12.406], [3.873, 9.737, 12.574], [0.452, 0.403, 6.066], [0.89, 3.296, 12.087], [10.4, 6.648, 6.623], [6.131, 1.59, 6.747], [0.705, 5.437, 10.595], [8.025, 7.44, 12.501], [1.228, 3.154, 5.672], [1.052, 4.931, 12.109], [7.602, 1.926, 7.306], [0.953, 1.858, 6.633], [10.002, 7.797, 10.628], [5.069, 4.354, 6.116], [8.662, 5.794, 10.068], [5.702, 9.107, 10.94], [6.95, 2.811, 12.03], [2.431, 1.623, 7.242], [10.278, 2.245, 7.687], [0.701, 1.722, 11.85], [7.147, 2.54, 10.453], [3.51, 1.493, 8.434], [5.62, 2.829, 5.795], [5.017, 1.381, 7.901], [7.229, 7.621, 13.936], [5.688, 3.446, 12.854], [8.871, 6.285, 6.137], [3.926, 5.614, 11.495], [0.84, 1.205, 10.31], [7.275, 6.494, 6.478], [6.162, 3.861, 14.325], [8.978, 8.518, 11.664], [2.263, 4.556, 7.733], [8.531, 4.134, 8.062], [6.418, 1.084, 10.19], [10.399, 9.663, 6.999], [6.222, 5.468, 5.723], [3.064, 0.186, 9.244], [1.802, 8.48, 13.353], [7.186, 9.444, 7.059], [3.282, 1.47, 17.562], [4.017, 10.35, 25.519], [7.776, 8.867, 17.991], [0.735, 5.627, 20.245], [9.253, 2.703, 23.517], [7.513, 7.91, 25.473], [7.519, 10.352, 25.522], [5.764, 3.951, 25.101], [5.852, 2.751, 21.349], [7.516, 1.292, 23.996], [2.528, 2.746, 15.166], [7.633, 9.222, 21.518], [4.015, 2.657, 25.468], [9.301, 7.996, 21.402], [4.019, 6.537, 23.995], [9.266, 0.173, 23.708], [5.839, 0.233, 17.383], [4.014, 5.1, 25.527], [8.57, 3.793, 16.267], [2.259, 2.697, 23.516], [0.519, 5.097, 25.531], [9.261, 7.951, 23.516], [5.768, 0.174, 23.704], [7.635, 4.028, 21.409], [7.436, 1.492, 21.757], [9.934, 6.945, 16.301], [2.138, 2.774, 21.354], [7.506, 6.74, 21.805], [0.259, 3.964, 21.202], [5.769, 9.202, 25.094], [5.762, 2.7, 23.513], [4.107, 5.842, 19.963], [7.514, 5.102, 25.531], [9.193, 2.698, 21.375], [9.534, 9.313, 19.894], [0.509, 2.655, 25.472], [9.263, 3.952, 25.106], [7.418, 5.533, 20.012], [5.768, 5.421, 23.711], [2.623, 4.533, 20.463], [7.516, 6.54, 24.001], [5.88, 6.934, 19.843], [3.758, 5.996, 17.904], [2.27, 9.199, 25.094], [0.52, 6.534, 23.999], [8.089, 7.442, 16.75], [2.299, 7.067, 20.026], [2.275, 7.946, 23.509], [7.509, 2.658, 25.474], [4.023, 7.908, 25.467], [9.268, 5.425, 23.719], [0.646, 0.209, 20.012], [4.016, 1.288, 23.994], [1.393, 0.94, 16.547], [7.26, 5.836, 17.687], [0.782, 9.254, 21.694], [0.456, 1.485, 21.904], [0.525, 7.905, 25.466], [3.96, 9.243, 21.926], [2.268, 5.419, 23.709], [9.267, 9.203, 25.099], [0.52, 6.756, 21.899], [8.702, 3.895, 19.09], [0.517, 10.346, 25.524], [6.761, 4.562, 16.068], [5.836, 8.246, 21.416], [0.408, 2.642, 17.474], [2.264, 0.171, 23.705], [0.515, 1.287, 23.998], [2.265, 3.95, 25.101], [0.66, 0.018, 18.015], [5.769, 7.949, 23.509], [5.655, 1.798, 19.486], [5.492, 4.412, 20.21], [5.75, 9.633, 19.945], [10.493, 1.627, 15.118], [1.912, 1.731, 19.797], [2.464, 9.572, 19.978], [3.601, 1.603, 14.463], [8.236, 1.391, 17.54], [5.681, 3.356, 17.227], [2.14, 6.5, 17.233], [1.979, 6.209, 15.486], [4.972, 1.627, 15.491], [6.984, 6.399, 15.047], [1.95, 8.178, 17.36], [8.023, 0.616, 14.572], [8.193, 8.458, 14.93], [9.297, 6.454, 19.972], [7.584, 10.337, 19.495], [9.776, 1.308, 12.517], [4.02, 2.038, 21.826], [5.033, 1.685, 17.749], [0.929, 5.564, 18.201], [9.625, 0.38, 14.164], [2.452, 8.469, 21.353], [4.45, 2.347, 12.918], [9.394, 1.445, 19.798], [4.07, 6.788, 21.799], [0.144, 9.676, 15.299], [0.331, 7.578, 14.517], [2.754, 0.132, 15.114], [9.171, 2.84, 17.704]]}, "structure_after_r2SCAN": {"cell_angstrom": [10.5, 10.5, 31.0], "elements": "O O O O O O Si O O O O Si O Si O O O O O O Si Si O O O Si O O Si Si O O Si O O O Si Si O O O Si O Si O Si O O O O O Si Si Si O O Si Si O Si O Si O Si O O O Si O O O Si O O O Hf O O O Hf Hf Hf O O O Hf Hf O O O O O O O O O O O Hf O O Hf O Hf O Hf O O Hf Hf O O Hf O O Hf Hf Hf O O O O O Hf Hf Hf O O O O O O Hf O O O Hf Hf O O Hf Hf O O O O O O O O Mo O O Mo O O O O O O O Pa O O Mo O Mo Mo O O O O Pa O Mo", "tags": "1000110101101101010001000110101111010011010010111001100011011011001000101211222212112122121222211111122121122121211221122221211112122112111222121111111111111111111111111111111", "positions_angstrom": [[0.188, 5.852, 13.123], [0.661, 9.747, 8.445], [6.392, 0.08, 6.18], [7.056, 6.276, 8.07], [9.806, 9.165, 12.823], [6.703, 3.984, 9.727], [3.548, 4.322, 8.692], [1.771, 0.78, 12.644], [1.014, 5.761, 5.822], [1.704, 9.329, 10.904], [5.795, 8.271, 13.493], [2.032, 4.522, 6.121], [4.147, 7.2, 11.724], [6.737, 9.983, 10.098], [0.21, 8.219, 6.327], [8.623, 2.222, 9.783], [8.786, 9.761, 7.17], [3.669, 5.4, 9.876], [6.623, 9.384, 8.594], [3.448, 2.837, 9.339], [7.683, 5.137, 9.0], [4.89, 8.549, 12.18], [4.848, 4.446, 7.722], [6.923, 8.059, 6.244], [3.56, 4.6, 5.469], [10.156, 6.366, 9.813], [5.158, 4.774, 11.994], [0.083, 6.417, 8.233], [1.527, 10.354, 9.668], [8.781, 2.547, 8.194], [8.17, 9.625, 10.781], [2.61, 5.166, 12.311], [2.233, 9.681, 12.395], [3.844, 9.749, 12.532], [0.452, 0.403, 6.066], [0.837, 3.297, 12.079], [10.4, 6.648, 6.623], [6.131, 1.59, 6.747], [0.71, 5.412, 10.554], [7.978, 7.405, 12.412], [1.228, 3.154, 5.672], [1.028, 4.936, 12.083], [7.602, 1.926, 7.306], [0.953, 1.858, 6.633], [9.987, 7.793, 10.566], [5.069, 4.354, 6.116], [8.664, 5.77, 10.074], [5.685, 9.115, 10.925], [6.928, 2.804, 11.993], [2.431, 1.623, 7.242], [10.278, 2.245, 7.687], [0.673, 1.732, 11.784], [7.14, 2.535, 10.423], [3.51, 1.493, 8.434], [5.62, 2.829, 5.795], [5.017, 1.381, 7.901], [7.203, 7.563, 13.86], [5.632, 3.426, 12.764], [8.871, 6.285, 6.137], [3.898, 5.626, 11.469], [0.861, 1.234, 10.25], [7.275, 6.494, 6.478], [6.079, 3.797, 14.244], [8.956, 8.478, 11.615], [2.263, 4.556, 7.733], [8.531, 4.134, 8.062], [6.416, 1.08, 10.158], [10.399, 9.663, 6.999], [6.222, 5.468, 5.723], [3.064, 0.186, 9.244], [1.809, 8.45, 13.346], [7.186, 9.444, 7.059], [3.247, 1.295, 17.351], [3.954, 10.262, 25.224], [7.684, 8.734, 17.874], [0.674, 5.534, 19.963], [9.191, 2.615, 23.222], [7.451, 7.822, 25.178], [7.457, 10.264, 25.226], [5.702, 3.863, 24.806], [5.793, 2.653, 21.058], [7.453, 1.204, 23.701], [2.497, 2.677, 15.02], [7.545, 9.12, 21.225], [3.952, 2.569, 25.173], [9.26, 7.944, 21.114], [3.957, 6.449, 23.7], [9.204, 0.085, 23.412], [5.785, 0.068, 17.154], [3.951, 5.012, 25.232], [8.48, 3.634, 16.234], [2.197, 2.609, 23.221], [0.457, 5.009, 25.236], [9.199, 7.863, 23.221], [5.706, 0.086, 23.409], [7.544, 3.944, 21.219], [7.407, 1.382, 21.416], [9.872, 6.792, 16.15], [2.081, 2.692, 21.074], [7.458, 6.654, 21.535], [0.222, 3.898, 20.976], [5.706, 9.114, 24.798], [5.7, 2.612, 23.218], [4.033, 5.741, 19.651], [7.452, 5.014, 25.236], [9.136, 2.657, 21.076], [9.444, 9.336, 19.684], [0.447, 2.567, 25.177], [9.201, 3.864, 24.811], [7.354, 5.441, 19.812], [5.705, 5.333, 23.416], [2.567, 4.44, 20.179], [7.454, 6.452, 23.706], [5.79, 6.829, 19.597], [3.74, 5.871, 17.577], [2.208, 9.111, 24.799], [0.458, 6.446, 23.704], [8.033, 7.33, 16.64], [2.226, 6.967, 19.661], [2.213, 7.858, 23.214], [7.446, 2.57, 25.179], [3.961, 7.82, 25.172], [9.205, 5.336, 23.424], [0.639, 0.097, 19.773], [3.954, 1.2, 23.699], [1.293, 0.779, 16.314], [7.201, 5.728, 17.563], [0.731, 9.147, 21.431], [0.378, 1.394, 21.606], [0.462, 7.817, 25.171], [3.874, 9.147, 21.671], [2.205, 5.331, 23.414], [9.205, 9.115, 24.804], [0.496, 6.681, 21.599], [8.681, 3.807, 18.976], [0.455, 10.258, 25.23], [6.707, 4.454, 15.978], [5.741, 8.167, 21.128], [0.334, 2.464, 17.297], [2.202, 0.083, 23.41], [0.453, 1.199, 23.703], [2.203, 3.862, 24.806], [0.661, -0.179, 17.786], [5.706, 7.861, 23.214], [5.704, 1.683, 19.219], [5.421, 4.317, 19.953], [5.655, 9.56, 19.697], [10.36, 1.624, 14.951], [1.883, 1.633, 19.532], [2.411, 9.433, 19.69], [3.56, 1.549, 14.293], [8.122, 1.214, 17.346], [5.575, 3.259, 17.06], [2.095, 6.228, 16.892], [1.906, 5.717, 15.243], [4.955, 1.539, 15.305], [6.93, 6.332, 14.942], [1.771, 7.92, 16.596], [7.908, 0.534, 14.344], [8.21, 8.371, 14.842], [9.251, 6.411, 19.689], [7.483, 10.305, 19.284], [9.724, 1.272, 12.358], [3.964, 1.944, 21.54], [4.985, 1.53, 17.489], [0.9, 5.363, 17.921], [9.534, 0.363, 14.002], [2.4, 8.334, 21.075], [4.393, 2.332, 12.757], [9.398, 1.435, 19.456], [3.939, 6.717, 21.485], [0.11, 9.717, 15.181], [0.346, 7.578, 14.526], [2.728, 0.062, 14.928], [9.119, 2.625, 17.635]]}, "run_times": ["melt and quench of 2 cells with the learned potential PET-MAD, 64 runs (175 atoms): 2,319 to 5,600 s each on 4 vCPUs (AMD EPYC, Intel Xeon).", "r²SCAN relaxation, 127 runs (175 atoms): 278 to 2,631 s each on 16 vCPUs (AMD EPYC, Intel Xeon).", "HSE06 single point, 4 runs (175 atoms): 526 to 1,227 s each on 16 vCPUs (AMD EPYC, Intel Xeon)."]}